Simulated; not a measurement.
{"formula": "Ga4AsP3", "space_group": "P-43m", "property": "Bader charges", "method": {"name": "r²SCAN, with Bader's analysis of the density", "program": "our DFT code", "known_error": "In our tests on over 100 crystals, our DFT code's and VASP's mean charges of an element differed by 0.01 e in the median, and by about 0.3 e at most, in perchlorates, where our DFT code's match a calculation with all the electrons."}, "notes": ["A Bader charge is not an oxidation state: in a salt it's usually smaller, and in an alloy it also counts how the atoms share the space.", "Our own script averages the atoms' charges, and gives any maximum of the density on a bond between two like atoms of a non-metal or metalloid to those atoms.", "The remaining notes are on the crystal's structure and ground state.", "The gap in r²SCAN is typically 20 to 30% too narrow, by our tests."], "values": {"mean_charges_e": {"Ga": 0.88, "As": -0.78, "P": -0.91}, "mean_basin_volumes_Å3": {"Ga": 15.2, "As": 27.7, "P": 26.1}}, "structure": {"cell": {"a": 5.505}, "sites": [["Ga", "4e", 0.2542, 0.2542, 0.2542], ["As", "1a", 0, 0, 0], ["P", "3c", 0, 0.5, 0.5]], "relaxed_in": "r²SCAN", "starting_structure": "an ordered model of a disordered alloy, made by putting other elements into a structure from the Materials Project or the Crystallography Open Database and relaxing it with the learned potential PET-OMat"}, "ground_state": {"method": "r²SCAN", "program": "our DFT code", "energy_above_hull_meV_per_atom": 6, "magnetic_order": "none"}, "run_times": {"this_property": ["Our DFT code, r²SCAN single point with Bader charges (8 atoms, 256 k-points): 11 s on 4 vCPUs (AMD EPYC)."]}}